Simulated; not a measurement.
{"formula": "CuGaTe2", "space_group": "I-42d", "property": "point defect", "of": {"defect": "Ga on Cu's site"}, "method": {"name": "HSE06 supercell at one k-point, with the atoms held where r²SCAN+rVV10 left them after a search in PBEsol, and corrected for its size", "program": "VASP 6.6.1, with our DFT code for the band gap and the permittivities, and pydefect 0.10.1 for the correction", "known_error": "This sort of defect wasn't checked systematically, but donors' levels deeper than 0.1 eV were 0.3 eV from measured ones on average, and anion vacancies' 0.5 eV."}, "notes": ["Charges from +2 to 0 were calculated, in a supercell of 48 atoms whose images lie 11.2 Å apart. There, at one mean-value k-point, away from Γ, VASP relaxed nine defect structures with PBEsol, and then, with r²SCAN+rVV10, the best at each charge that the defect held. A relaxation stops, often at its first step in the second functional, once it is predicted to gain under 4 meV more in the first or 8 meV in the second, and that gain is counted. One that runs out of steps may have up to 50 meV left. The size correction (after Kumagai and Oba) uses a static permittivity of 13.0 to 13.7 by axis.", "The remaining notes are on the crystal's structure and ground state.", "r²SCAN+rVV10 puts Cu's and Ag's filled d levels too high, so such a compound's gap is typically 0.6 to 1.1 eV too narrow, and can close.", "With spin–orbit coupling a gap in r²SCAN+rVV10 is usually too narrow, so it needn't be nearer the real one than the gap without."], "caution": "Some of these results are doubtful; see the notes after them.", "structure": {"cell": {"a": 5.998, "c": 11.964}, "sites": [["Cu", "4a", 0, 0, 0], ["Ga", "4b", 0, 0, 0.5], ["Te", "8d", 0.2383, 0.25, 0.125]], "relaxed_in": "r²SCAN+rVV10", "starting_structure": "a calculated one from the Materials Project"}, "values": {"host_band_gap_eV": 1.39, "stable_charges": [2, 0], "further_charges_may_be_stable": true, "transition_levels": [{"charges": "+2/0", "above_valence_band_eV": 0.73, "below_conduction_band_eV": 0.67}]}, "ground_state": {"method": "r²SCAN+rVV10", "program": "our DFT code", "energy_above_hull_meV_per_atom": 0, "magnetic_order": "none"}, "notes_on_the_results": {"notes": ["VASP then ran HSE06 on four of the defect's structures and on the perfect cell, with the atoms held. Those are the states that were stable in r²SCAN or might become so, and the hybrid hasn't tested any other charge. The valence-band top is the perfect cell's highest level, moved by r²SCAN's step from its k-point to the true top, and the gap of 1.4 eV is HSE06's by our DFT code. These values leave out spin–orbit coupling, which narrows the ground state's gap by 0.19 eV.", "As the Fermi level rises through the gap, the defect's charge goes from +2 to 0. (+2/0) lies 0.73 eV above the valence-band top and 0.67 eV below the conduction-band bottom. It takes more than one electron at once (negative U), and there the charge +1 lies 0.19 eV higher. No negative state was found to be stable in the gap.", "Counting from the valence-band top, the study from r²SCAN+rVV10's energies, in the same gap, has (+2/0) at 0.69 eV.", "At a charge of +2, it has 4 Te at 2.64 Å, where Cu had 4 Te at 2.55 Å. At a charge of 0, it has 1 Cu at 2.64 Å, 3 Te at 2.79 to 2.90 Å and 2 Ga at 2.92 Å, where Cu had 4 Te at 2.55 Å (of which 1 Te is now 4.49 Å away), and lies 2.1 Å off the site.", "No run was made at a negative charge, since the search stops where PBEsol shows no level of the defect's own for more electrons, so such a state isn't ruled out.", "At a charge of 0 it has moved so far that it is really an interstitial beside a vacancy. Only the nearest neighbours are listed, so longer bonds may be left out.", "The remaining notes are on the crystal's structure and ground state.", "Learned potentials relaxed some other structures of this formula and put them higher, and DFT didn't calculate them, so one may still be lower."]}, "run_times": {"this_property": ["Our DFT code, r²SCAN single point, 2 runs (8 atoms): 7 s (75 k-points) and 12 s (200 k-points) on 4 vCPUs (AMD EPYC).", "Our DFT code, r²SCAN single point with band energies, 3 runs (8 atoms): from 9 s (147 k-points, bands at 3 k-points) to 21 s (147 k-points, bands at 70 k-points) on 4 vCPUs (AMD EPYC), summing to 39 s.", "Our DFT code, HSE06 single point with band energies (8 atoms, 75 k-points, bands at 2 k-points): 49 s on 16 vCPUs (AMD EPYC).", "Our DFT code, r²SCAN DFPT Γ-point phonons, permittivity and Born charges with their ground state (8 atoms, 147 k-points, further k-points of its own for the field's response): 54 s on 16 vCPUs (AMD EPYC).", "pydefect, finite-size charge corrections, 15 runs: 2 to 5 s each on 4 vCPUs, summing to 42 s.", "Its runs, timed or not, include those on the perfect crystal, and the semilocal search for the defect's structures."]}}